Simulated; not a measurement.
{"series": "Responses to fields and strains: GaN with n Mg on cation sites and n Hf on cation sites, in a cell of 48 formula units, as a film at 0% strain", "what_changes": "the number n", "about": "These values are gathered from the members' own records, and the series may have further members that aren't given here. A pair of members is compared in the methods that have both. The methods disagree on it if two put it in opposite orders, each by more than any stated margin, and it's otherwise too close to tell if one is within that margin. Signs are counted likewise. A percentage is null where the mean size is within the margin. Agreement between methods doesn't show that they're right.", "quantities": [{"quantity": "the wurtzite phase's static permittivity along c", "methods_and_checks": ["DFT, for one domain at 0 K, from structures that the learned potential PET-MAD proposed. Each functional has its own relaxations. Against measurements, the static permittivity of stress-free cells in r²SCAN+rVV10 had errors of +0 to +1% (2 values) in GaN."], "members": [{"member": "n = 0 (Ga48N48)", "r²SCAN+rVV10": 10.54, "r²SCAN": 10.63, "PBEsol": 11.19, "LDA": 10.7}, {"member": "n = 4 (Ga40Mg4Hf4N48)", "r²SCAN+rVV10": 11.88, "r²SCAN": 11.95, "PBEsol": 12.68, "LDA": 12.22}, {"member": "n = 8 (Ga32Mg8Hf8N48)", "r²SCAN+rVV10": 12.33, "r²SCAN": 12.34, "PBEsol": 13.09, "LDA": 12.75}], "agreement": {"margin": 0.05, "all methods": {"on_each_member's_sign": {"agree": 3, "disagree": 0}, "on_each_pair's_order": {"agree": 3, "disagree": 0}}, "r²SCAN against r²SCAN+rVV10": {"on_each_member's_sign": {"agree": 3, "disagree": 0}, "on_each_pair's_order": {"agree": 3, "disagree": 0}, "mean_difference": 0.0567, "mean_absolute_difference_as_percent_of_the_mean_size": 0.5, "mean_absolute_difference_in_changes_between_members_as_percent_of_their_mean_size": 4.5}, "PBEsol against r²SCAN+rVV10": {"on_each_member's_sign": {"agree": 3, "disagree": 0}, "on_each_pair's_order": {"agree": 3, "disagree": 0}, "mean_difference": 0.737, "mean_absolute_difference_as_percent_of_the_mean_size": 6.4, "mean_absolute_difference_in_changes_between_members_as_percent_of_their_mean_size": 8.4}, "LDA against r²SCAN+rVV10": {"on_each_member's_sign": {"agree": 3, "disagree": 0}, "on_each_pair's_order": {"agree": 3, "disagree": 0}, "mean_difference": 0.307, "mean_absolute_difference_as_percent_of_the_mean_size": 2.6, "mean_absolute_difference_in_changes_between_members_as_percent_of_their_mean_size": 14.5}}}, {"quantity": "the wurtzite phase's e33, in C/m²", "methods_and_checks": ["DFT, for one domain at 0 K, from structures that the learned potential PET-MAD proposed. Each functional has its own relaxations. This quantity wasn't checked against measurements in GaN."], "members": [{"member": "n = 0 (Ga48N48)", "r²SCAN+rVV10": 0.79, "r²SCAN": 0.73, "PBEsol": 0.75, "LDA": 0.81}, {"member": "n = 4 (Ga40Mg4Hf4N48)", "r²SCAN+rVV10": 1.25, "r²SCAN": 1.17, "PBEsol": 1.23, "LDA": 1.3}, {"member": "n = 8 (Ga32Mg8Hf8N48)", "r²SCAN+rVV10": 1.66, "r²SCAN": 1.55, "PBEsol": 1.6, "LDA": 1.72}], "agreement": {"margin": 0.015, "all methods": {"on_each_member's_sign": {"agree": 3, "disagree": 0}, "on_each_pair's_order": {"agree": 3, "disagree": 0}}, "r²SCAN against r²SCAN+rVV10": {"on_each_member's_sign": {"agree": 3, "disagree": 0}, "on_each_pair's_order": {"agree": 3, "disagree": 0}, "mean_difference": -0.0833, "mean_absolute_difference_as_percent_of_the_mean_size": 6.8, "mean_absolute_difference_in_changes_between_members_as_percent_of_their_mean_size": 5.7}, "PBEsol against r²SCAN+rVV10": {"on_each_member's_sign": {"agree": 3, "disagree": 0}, "on_each_pair's_order": {"agree": 3, "disagree": 0}, "mean_difference": -0.04, "mean_absolute_difference_as_percent_of_the_mean_size": 3.2, "mean_absolute_difference_in_changes_between_members_as_percent_of_their_mean_size": 4.6}, "LDA against r²SCAN+rVV10": {"on_each_member's_sign": {"agree": 3, "disagree": 0}, "on_each_pair's_order": {"agree": 3, "disagree": 0}, "mean_difference": 0.0433, "mean_absolute_difference_as_percent_of_the_mean_size": 3.5, "mean_absolute_difference_in_changes_between_members_as_percent_of_their_mean_size": 4.6}}}, {"quantity": "the wurtzite phase's d33 with its plane clamped, in pm/V", "methods_and_checks": ["DFT, for one domain at 0 K, from structures that the learned potential PET-MAD proposed. Each functional has its own relaxations. This quantity wasn't checked against measurements in GaN."], "members": [{"member": "n = 0 (Ga48N48)", "r²SCAN+rVV10": 1.96, "r²SCAN": 1.82, "PBEsol": 1.96, "LDA": 1.98}, {"member": "n = 4 (Ga40Mg4Hf4N48)", "r²SCAN+rVV10": 3.86, "r²SCAN": 3.66, "PBEsol": 4.03, "LDA": 3.99}, {"member": "n = 8 (Ga32Mg8Hf8N48)", "r²SCAN+rVV10": 6.58, "r²SCAN": 6.11, "PBEsol": 6.71, "LDA": 6.87}], "agreement": {"margin": 0.05, "all methods": {"on_each_member's_sign": {"agree": 3, "disagree": 0}, "on_each_pair's_order": {"agree": 3, "disagree": 0}}, "r²SCAN against r²SCAN+rVV10": {"on_each_member's_sign": {"agree": 3, "disagree": 0}, "on_each_pair's_order": {"agree": 3, "disagree": 0}, "mean_difference": -0.27, "mean_absolute_difference_as_percent_of_the_mean_size": 6.5, "mean_absolute_difference_in_changes_between_members_as_percent_of_their_mean_size": 7.1}, "PBEsol against r²SCAN+rVV10": {"on_each_member's_sign": {"agree": 3, "disagree": 0}, "on_each_pair's_order": {"agree": 3, "disagree": 0}, "mean_difference": 0.1, "mean_absolute_difference_as_percent_of_the_mean_size": 2.4, "mean_absolute_difference_in_changes_between_members_as_percent_of_their_mean_size": 3.7}, "LDA against r²SCAN+rVV10": {"on_each_member's_sign": {"agree": 3, "disagree": 0}, "on_each_pair's_order": {"agree": 3, "disagree": 0}, "mean_difference": 0.147, "mean_absolute_difference_as_percent_of_the_mean_size": 3.5, "mean_absolute_difference_in_changes_between_members_as_percent_of_their_mean_size": 5.8}}}, {"quantity": "the wurtzite phase's thickness coupling kt², in %", "methods_and_checks": ["DFT, for one domain at 0 K, from structures that the learned potential PET-MAD proposed. Each functional has its own relaxations. This quantity wasn't checked against measurements in GaN."], "members": [{"member": "n = 0 (Ga48N48)", "r²SCAN+rVV10": 1.6, "r²SCAN": 1.4, "PBEsol": 1.5, "LDA": 1.7}, {"member": "n = 4 (Ga40Mg4Hf4N48)", "r²SCAN+rVV10": 4.4, "r²SCAN": 3.9, "PBEsol": 4.2, "LDA": 4.6}, {"member": "n = 8 (Ga32Mg8Hf8N48)", "r²SCAN+rVV10": 9.1, "r²SCAN": 8.0, "PBEsol": 8.5, "LDA": 9.5}], "agreement": {"margin": 0.15, "all methods": {"on_each_member's_sign": {"agree": 3, "disagree": 0}, "on_each_pair's_order": {"agree": 3, "disagree": 0}}, "r²SCAN against r²SCAN+rVV10": {"on_each_member's_sign": {"agree": 3, "disagree": 0}, "on_each_pair's_order": {"agree": 3, "disagree": 0}, "mean_difference": -0.6, "mean_absolute_difference_as_percent_of_the_mean_size": 11.9, "mean_absolute_difference_in_changes_between_members_as_percent_of_their_mean_size": 12.0}, "PBEsol against r²SCAN+rVV10": {"on_each_member's_sign": {"agree": 3, "disagree": 0}, "on_each_pair's_order": {"agree": 3, "disagree": 0}, "mean_difference": -0.3, "mean_absolute_difference_as_percent_of_the_mean_size": 6.0, "mean_absolute_difference_in_changes_between_members_as_percent_of_their_mean_size": 6.7}, "LDA against r²SCAN+rVV10": {"on_each_member's_sign": {"agree": 3, "disagree": 0}, "on_each_pair's_order": {"agree": 3, "disagree": 0}, "mean_difference": 0.233, "mean_absolute_difference_as_percent_of_the_mean_size": 4.6, "mean_absolute_difference_in_changes_between_members_as_percent_of_their_mean_size": 4.0}}}, {"quantity": "the wurtzite phase's C33, in GPa", "methods_and_checks": ["DFT, for one domain at 0 K, from structures that the learned potential PET-MAD proposed. Each functional has its own relaxations. Against measurements, the stiffness of stress-free cells in r²SCAN+rVV10 had errors of −2 to +5% (5 values) in GaN."], "members": [{"member": "n = 0 (Ga48N48)", "r²SCAN+rVV10": 404.0, "r²SCAN": 399.0, "PBEsol": 382.0, "LDA": 409.0}, {"member": "n = 4 (Ga40Mg4Hf4N48)", "r²SCAN+rVV10": 323.0, "r²SCAN": 320.0, "PBEsol": 304.0, "LDA": 325.0}, {"member": "n = 8 (Ga32Mg8Hf8N48)", "r²SCAN+rVV10": 253.0, "r²SCAN": 253.0, "PBEsol": 239.0, "LDA": 251.0}], "agreement": {"margin": 1.5, "all methods": {"on_each_member's_sign": {"agree": 3, "disagree": 0}, "on_each_pair's_order": {"agree": 3, "disagree": 0}}, "r²SCAN against r²SCAN+rVV10": {"on_each_member's_sign": {"agree": 3, "disagree": 0}, "on_each_pair's_order": {"agree": 3, "disagree": 0}, "mean_difference": -2.67, "mean_absolute_difference_as_percent_of_the_mean_size": 0.8, "mean_absolute_difference_in_changes_between_members_as_percent_of_their_mean_size": 3.3}, "PBEsol against r²SCAN+rVV10": {"on_each_member's_sign": {"agree": 3, "disagree": 0}, "on_each_pair's_order": {"agree": 3, "disagree": 0}, "mean_difference": -18.3, "mean_absolute_difference_as_percent_of_the_mean_size": 5.6, "mean_absolute_difference_in_changes_between_members_as_percent_of_their_mean_size": 5.3}, "LDA against r²SCAN+rVV10": {"on_each_member's_sign": {"agree": 3, "disagree": 0}, "on_each_pair's_order": {"agree": 3, "disagree": 0}, "mean_difference": 1.67, "mean_absolute_difference_as_percent_of_the_mean_size": 0.9, "mean_absolute_difference_in_changes_between_members_as_percent_of_their_mean_size": 4.6}}}]}